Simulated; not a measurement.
{"formula": "NdB4", "space_group": "P4/mbm", "property": "Seebeck coefficient against doping and temperature", "of": {"carriers": "holes"}, "method": {"name": "Boltzmann equation at a constant relaxation time, on HSE06's bands without spin–orbit coupling, as our own script fitted them to its levels and r²SCAN's", "program": "Our DFT code and BoltzTraP2 26.3.1", "known_error": "In our tests on five undoped semimetals at 300 K, it had the wrong sign in two, and missed the measured coefficients by 8 to 79 μV/K, while it gave another, Fe₂VAl, a false gap of about 1 eV. In later tests with our DFT code on ScAs and WSi₂, whose bands overlap by over 1 eV, it had the right signs, and missed their small coefficients by up to 7 μV/K. Our only test on a doped crystal whose bands overlap by over 0.1 eV in r²SCAN was Cu₃SbSe₄, which is really a semiconductor, and there it missed measured coefficients by up to 370 μV/K. Those tests were with spin–orbit coupling."}, "notes": ["Each mass is that of one parabolic band with as many holes and the same conductivity or Seebeck coefficient. Those are of the holes alone, and count the undoped crystal's own among them.", "The values without an axis are for grains of all orientations side by side.", "While one sign of carrier conducts, the coefficient depends on how the relaxation time changes with energy, and not on its length. The second set of values has scattering in proportion to the density of states, which in doped crystals missed measurements by more, nearly always falling short, and sometimes had the wrong sign. Among undoped semimetals it had the measured sign in CoSi, NbP, NbAs, TaAs and ScAs, but on r²SCAN's bands not in Fe₂VAl.", "Doping only moves the Fermi level in the static crystal's bands, which is crude at 10²¹ per cm³. Phonon drag and polarons are left out, and whether the crystal can be so doped or so heated isn't calculated.", "The remaining notes are on the crystal's structure and ground state.", "Nd is calculated as trivalent, with its 4f electrons held in the core, so their moment and levels are left out. Its PAW file is pslibrary's, regenerated with an added f projector that was set by agreement with VASP."], "caution": "Some of these results are doubtful; see the notes after them.", "values": {"seebeck_coefficient_microvolt_per_K": null}, "structure": {"cell": {"a": 7.239, "c": 4.12}, "sites": [["Nd", "4g", 0.1824, 0.6824, 0], ["B", "4e", 0, 0, 0.2051], ["B", "4h", 0.4117, 0.9117, 0.5], ["B", "8j", 0.0388, 0.1737, 0.5]], "relaxed_in": "r²SCAN", "starting_structure": "a measured one from the Crystallography Open Database"}, "ground_state": {"method": "r²SCAN", "program": "our DFT code", "energy_above_hull_meV_per_atom": 0, "magnetic_order_without_4f_moments": "none"}, "notes_on_the_results": {"notes": ["The interpolation misses further points by about 16 meV, which is more than our check allows. So the figures are only a guide, and aren't counted as this crystal's values.", "The bands are r²SCAN's, corrected by a fit to HSE06's own levels at 77 k-points. Near the edges the fit misses a point that is left out of it by about 13 meV, on average.", "The bands have an overlap of 0.86 eV, against an overlap of 0.82 eV in r²SCAN. A narrow gap or an overlap can change much with the method, and these results with it. The 4f electrons of Nd are held in the core. That leaves out their moments, which would scatter the carriers, and their levels, which may lie in the gap and trap them.", "Within 0.3 eV of their top, the valence bands have maxima at a point near k = (0, 0, 0.27) (2 valleys, shared by 2 bands). Here k is in the reciprocal axes of the conventional cell. Valleys with a barrier of under 15 meV between them count as one.", "These bands leave out spin–orbit coupling, which our DFT code can't give with the PAW files that we made to hold 4f in the core. It would change the coefficient wherever it splits or moves a band's edge, and may well split the holes', which several bands share. In VASP's r²SCAN, the bands have an overlap of 0.83 eV with it, and an overlap of 0.79 eV without.", "BoltzTraP2 interpolated the bands from 678 k-points that symmetry leaves distinct, and misses further points in and around the overlap by about 16 meV.", "If the real crystal has a gap, even HSE06 may leave it too narrow or closed, since the structure was relaxed without one, which can move the bonds that set it.", "The undoped crystal's own electrons and holes change the coefficient by 10 μV/K or more up to 10²¹ per cm³ at 300 K, up to 10²¹ at 600 K and up to 10²¹ at 900 K, and the second set's often at heavier doping and lower temperature too. Those values hang on the overlap, and on giving electrons and holes the same relaxation time.", "The undoped values hang on the overlap, and the coefficient above all on the assumption that electrons and holes have the same relaxation time. At 300, 600 and 900 K the two sets disagree even in its sign, so the bands alone don't settle it.", "The highest power factor is sought among the dopings of 10¹⁷ to 10²¹ per cm³ that give the coefficient the carriers' own sign, and leave the Fermi level within 0.5 eV of the overlap. At 300, 600 and 900 K it is still rising at one of those limits. At 300, 600 and 900 K its coefficient is under 100 μV/K in size, so the carriers' own conduction of heat would leave a poor thermoelectric."]}, "run_times": {"this_property": ["Our DFT code, r²SCAN single point with band energies, 6 runs (20 atoms, 224 k-points): from 6 s (bands at 30 k-points) to 12 s (bands at 249 k-points) on 16 vCPUs (AMD EPYC), summing to 53 s.", "Our DFT code, r²SCAN single point with band energies (20 atoms, 224 k-points, bands at 9 k-points): 13 s on 4 vCPUs (AMD EPYC).", "Gaussian-process model of a hybrid's correction to the bands, 4 runs: 2 s each on 4 vCPUs (AMD EPYC), summing to 8 s.", "Our DFT code, HSE06 single point with band energies, 3 runs (20 atoms, 45 k-points, light settings): from 4.4 min (bands at 20 k-points) to 6.5 min (bands at 28 k-points) on 16 vCPUs (AMD EPYC), summing to 15 min.", "BoltzTraP2, band interpolation and Boltzmann transport (20 atoms, 8 bands, 678 irreducible k-points): 19 s on 4 vCPUs (AMD EPYC).", "BoltzTraP2, band interpolation and search for valleys (20 atoms, 8 bands, 678 irreducible k-points): 20 s on 4 vCPUs (AMD EPYC).", "Together these used 4.4 vCPU-hours."]}}